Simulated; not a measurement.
{"formula": "CuInSiS4", "space_group": "I-4", "property": "surface energy and band edges", "of": {"face": "(1 1 0)", "terminations": ["S, with Si at 0.11 Å beneath it as cut", "S, with CuIn at 0.15 Å beneath it as cut"]}, "method": {"name": "r²SCAN on a slab, with HSE06 for the band edges that are marked so", "program": "dft", "known_error": "In our tests on ten faces, ionisation energies were on average 0.4 eV off in HSE06 and 0.8 in r²SCAN, and up to 1.1 and 1.7 too low (MgO), and seven faces' affinities 0.3 and 0.4 eV off on average, and up to 0.9 and 1.2; the surface energy is untested."}, "notes": ["The band edges are the crystal's own, and leave out the face's states in the gap, which either side may hold.", "The cut breaks 2.6 Cu–S (2.30 Å), 2.6 In–S (2.49 Å) and 2.6 Si–S (2.13 Å) bonds per nm², for the two new faces together.", "The slab's two sides differ, so its energy and stress are their means, and any pair of numbers is in the order of the terminations.", "The slab is bare and stoichiometric. A learned potential (PET-OMat) chose its cut and starting positions, from which r²SCAN relaxed it, with its middle held. A reconstruction may have been missed.", "The remaining notes are on the crystal's structure and ground state.", "r²SCAN puts Cu's and Ag's filled d levels too high, so such a compound's gap is typically 0.6 to 1.1 eV too narrow, and can close."], "values": {"mean_surface_energy_J_per_m2": 0.58, "ionisation_energy_eV": [6.06, 6.39], "electron_affinity_eV": [4.21, 4.55], "ionisation_energy_hse06_eV": [6.72, 7.12], "electron_affinity_hse06_eV": [4.0, 4.4], "filled_surface_states_above_valence_top_eV": 0.24, "empty_surface_states_below_conduction_bottom_eV": 0.12, "mean_tensile_surface_stress_averaged_over_directions_N_per_m": 0.4, "outer_atoms_move_out_from_slab_middle_A": [{"S": -0.01}, {"S": 0.69}]}, "structure": {"cell": {"a": 5.597, "c": 9.74}, "sites": [["Cu", "2a", 0, 0, 0], ["In", "2b", 0, 0, 0.5], ["Si", "2c", 0, 0.5, 0.25], ["S", "8g", 0.2167, 0.2547, 0.1375]], "relaxed_in": "r²SCAN", "starting_structure": "a calculated one, made by putting other elements into a structure from the Materials Project or the Crystallography Open Database and relaxing it with the learned potential PET-OMat", "slab": {"atoms": 42, "thickness_A": 23.7, "surface_cell": {"a": 6.28, "b": 6.28, "gamma": 101.8}}}, "ground_state": {"method": "r²SCAN", "program": "dft", "energy_above_hull_meV_per_atom": 0, "magnetic_order": "none"}, "run_times": {"this_property": ["The learned potential PET-OMat, first guess at the structure, which DFT may not use (7 atoms): 11 s on 4 vCPUs (AMD EPYC).", "The learned potential PET-OMat, screening and relaxations of candidate slabs, 4 runs (at most 128 atoms): from 52 s (1 face) to 7.2 min (13 faces) on 16 vCPUs (AMD EPYC), summing to 11 min.", "r²SCAN single point, 14 runs: from 12 s (28 atoms, 16 k-points, cell with vacuum) to 5.4 min (84 atoms, 42 k-points, cell with vacuum) on 16 vCPUs (AMD EPYC), summing to 13 min.", "r²SCAN single point, 8 runs: from 8 s (7 atoms, 108 k-points) to 28 s (28 atoms, 4 k-points, cell with vacuum) on 4 vCPUs (AMD EPYC), summing to 2.4 min.", "r²SCAN relaxation in a fixed cell, 6 runs (cell with vacuum): from 21 s (28 atoms, 6 k-points, 6 steps) to 42 s (42 atoms, 9 k-points, 8 steps) on 16 vCPUs (AMD EPYC), summing to 2.9 min.", "r²SCAN single point with band energies, 3 runs (42 atoms, cell with vacuum): from 37 s (12 k-points, bands at 18 k-points) to 50 s (12 k-points, bands at 20 k-points) on 16 vCPUs (AMD EPYC), summing to 2.1 min.", "r²SCAN single point with band energies (7 atoms, 4×4×4 k-mesh, bands at 1 k-point): 8 s on 4 vCPUs (AMD EPYC).", "HSE06 single point with band energies (7 atoms, 4×4×4 k-mesh, bands at 1 k-point): 17 s on 16 vCPUs (AMD EPYC).", "HSE06 single point, 3 runs (28 atoms, cell with vacuum): from 27 s (4 k-points) to 63 s (6 k-points) on 16 vCPUs (AMD EPYC), summing to 2.0 min.", "Together these used 8.3 vCPU-hours.", "These runs were for 5 cuts of its faces together."]}}